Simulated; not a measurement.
{"formula": "FeTe2", "space_group": "Pnnm", "property": "the gap and the moments in a hybrid functional", "method": {"name": "a hybrid functional, starting from the crystal as relaxed in r²SCAN", "program": "dft", "settings": {"hybrid": "PBE0"}, "run_in": "PBE0", "as_run": ["The DFT code calculated the crystal as relaxed in r²SCAN, with no atom moved, in PBE0, which has 25% exact exchange at every range, with the rest of exchange and correlation from PBE."], "in_general": "Bands and any moments are made self-consistent in the hybrid from the ground state's magnetic order, with atoms held and without spin–orbit coupling. The less a crystal screens, the more exact exchange it needs. In our tests against 125 nonmagnetic solids' measured gaps, HSE06 was mostly nearer where PBE0 gave under 5 eV, which averaged 0.5 too wide. PBE0 was nearer above. Beyond 6.5 eV both fell short. The DFT code gives the levels and the moments, and our own scripts find the band edges among them.", "caveats": ["If this gap lies between the filled and the empty d levels of Fe, a hybrid may overstate it, since in pyrite HSE06 sets such levels over 1 eV farther apart than GW does (Zhang and Jiang, 2021, Front. Chem. 9, 747972).", "Spin–orbit coupling, which is left out, may narrow this gap. In our tests on 257 tellurides, pooled over methods from PBE and r²SCAN to hybrids and G₀W₀, it took 0.2 eV off the gap in the median, and up to 0.6."]}, "notes": ["The DFT code calculated the crystal as relaxed in r²SCAN, with no atom moved, in PBE0, which has 25% exact exchange at every range, with the rest of exchange and correlation from PBE."], "structure": {"cell": {"a": 5.246, "b": 6.246, "c": 3.88}, "sites": [["Fe", "2a", 0, 0, 0], ["Te", "4g", 0.2241, 0.363, 0]], "relaxed_in": "r²SCAN", "starting_structure": "a calculated one from the Materials Project"}, "values": {"band_gap_by_PBE0_in_eV": 1.73}, "notes_on_the_results": {"notes": ["Band gap (PBE0): 1.73 eV, indirect, from a point near k = (0.29, 0, 0) to a point near k = (0, 0.4, 0). The least direct gap is 2.13 eV, at a point near k = (0.2, 0, 0). If this gap lies between the filled and the empty d levels of Fe, a hybrid may overstate it, since in pyrite HSE06 sets such levels over 1 eV farther apart than GW does (Zhang and Jiang, 2021, Front. Chem. 9, 747972). Spin–orbit coupling, which is left out, may narrow this gap. In our tests on 257 tellurides, pooled over methods from PBE and r²SCAN to hybrids and G₀W₀, it took 0.2 eV off the gap in the median, and up to 0.6. r²SCAN's own gap is 0.43 eV, from a point near k = (0.29, 0, 0) to the zone-boundary point k = (0, 0.5, 0.5), and its least direct gap is 0.90 eV. Here k is in the reciprocal axes of the conventional cell."]}, "run_times": {"this_calculation": ["PBE0 single point (6 atoms, 175 k-points): 18 s on 16 vCPUs (Intel Xeon).", "PBE0 single point with band energies (6 atoms, 175 k-points, bands at 12 k-points): 43 s on 16 vCPUs (Intel Xeon).", "Together these used 16 vCPU-minutes."]}}